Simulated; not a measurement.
{"formula": "CsTl2FeCl5", "space_group": "I4/mcm", "property": "band gap", "method": {"name": "HSE06, without phonons or spin–orbit coupling, but for the values that name the coupling", "program": "dft", "known_error": "In our tests on 44 magnetic insulators of 3d metals, HSE06 missed the measured gap, mostly an edge of absorption, by 0.7 eV on average, and was usually too wide."}, "notes": ["Excitations within a partly filled d shell can absorb light far below this gap.", "That is with the moments along c, and is only an estimate, since a magnet's band edges may be other states in the two methods.", "Coordinates of k are in the reciprocal axes of the conventional cell.", "The remaining notes are on the crystal's structure and ground state.", "r²SCAN+U+rVV10 can choose the wrong magnetic order, or give one to a crystal that really has none."], "values": {"band_gap_eV": 3.5, "gap_type": "indirect", "valence_top_at": "zone-boundary point k = (0.5, 0.5, 0)", "conduction_bottom_at": "zone-boundary point k = (0, 0, 1)", "least_direct_gap_eV": 3.56, "least_direct_gap_at": "zone-boundary point k = (0, 0, 1)", "band_gap_with_spin_orbit_eV": 3.45, "sizes_of_the_largest_moments_within_atomic_spheres_μB": {"Fe": 3.49}}, "structure": {"cell": {"a": 8.475, "c": 14.641}, "sites": [["Cs", "4a", 0, 0, 0.25], ["Tl", "8h", 0.161, 0.661, 0], ["Fe", "4b", 0, 0.5, 0.25], ["Cl", "4c", 0, 0, 0], ["Cl", "16l", 0.1489, 0.6489, 0.3505]], "relaxed_in": "r²SCAN+U+rVV10 (U = 2.5 eV on Fe)", "starting_structure": "a calculated one from the Alexandria database"}, "ground_state": {"method": "r²SCAN+U+rVV10", "program": "dft", "energy_above_hull_meV_per_atom": 24, "band_gap_eV": 2.86, "band_gap_with_spin_orbit_eV": 2.82, "magnetic_order": "antiferromagnetic"}, "notes_on_the_results": {"notes": ["The gap with spin–orbit coupling is HSE06's, less the 0.05 eV that the coupling takes from the gap in r²SCAN+U+rVV10 on this structure."]}, "run_times": {"this_property": ["HSE06 single point with band energies (18 atoms, 16 k-points, bands at 4 k-points, spin-polarised): 83 s on 16 vCPUs (Intel Xeon)."]}}